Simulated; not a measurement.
{"formula": "OsO4", "space_group": "C2/c", "property": "effective masses", "method": {"name": "r²SCAN+rVV10 without spin–orbit coupling or phonons, as the bare bands' conductivity masses, averaged over each edge's carriers at 300 K", "program": "The DFT code and BoltzTraP2 26.3.1"}, "notes": ["A carrier's mass is the harmonic mean over directions.", "The distance to the next band is the least at one k-point, among the states within 0.1 eV of the edge.", "Coordinates of k are in the reciprocal axes of the conventional cell.", "The remaining notes are on the crystal's structure and ground state.", "In a crystal of molecules, the gap in r²SCAN+rVV10 was typically 35 to 45% narrower than by G₀W₀ in our tests."], "caution": "Some of these results are doubtful; see the notes after them.", "structure": {"cell": {"a": 9.172, "b": 4.332, "c": 8.329, "beta": 116.58}, "sites": [["Os", "4e", 0, 0.2453, 0.25], ["O", "8f", 0.1186, 0.0182, 0.4267], ["O", "8f", 0.1199, 0.4722, 0.1921]], "relaxed_in": "r²SCAN+rVV10", "starting_structure": "a calculated one from the Materials Project"}, "values": {"electron_mass_mₑ": 2.7, "electron_masses_by_direction_mₑ": {"along b": 2.2, "at 16° from c": 2.3, "at 16° from the normal to the bc plane": 4.5}, "electron_density_of_states_mass_mₑ": 4.1, "effective_density_of_conduction_states_at_300_K_per_cm3": 2.1e+20, "conduction_bottom_at": "zone-boundary point k = (1, 0, 0)", "distance_to_the_next_conduction_band_eV": 0.0, "hole_mass_mₑ": 5.5, "hole_masses_by_direction_mₑ": {"along b": 4.5, "at 15° from the normal to the ab plane": 5.4, "at 15° from a": 7.3}, "hole_density_of_states_mass_mₑ": 11, "effective_density_of_valence_states_at_300_K_per_cm3": 8.9e+20, "valence_top_at": "zone-boundary point k = (0.5, 0.5, −0.5)", "distance_to_the_next_valence_band_eV": 0.0}, "ground_state": {"method": "r²SCAN+rVV10", "program": "dft", "energy_above_hull_meV_per_atom": 0, "magnetic_order": "none"}, "notes_on_the_results": {"notes": ["Two bands meet at the conduction bottom, to within 5 meV."], "on_the_method": {"known_error": "We have no test on crystals of molecules or on bands as narrow as its holes', whose masses depend strongly on the functional, and whose real carriers often hop as small polarons."}}, "run_times": {"this_property": ["r²SCAN+rVV10 single point with band energies, 5 runs (10 atoms, 64 k-points): from 5 s (bands at 116 k-points) to 12 s (bands at 320 k-points) on 16 vCPUs (Intel Xeon), summing to 40 s.", "r²SCAN+rVV10 single point with band energies (10 atoms, 64 k-points, bands at 1 k-point): 6 s on 4 vCPUs (Intel Xeon).", "BoltzTraP2, band interpolation and Boltzmann transport (10 atoms, 11 bands, 533 irreducible k-points): 14 s on 4 vCPUs (Intel Xeon).", "Together these used 12 vCPU-minutes."]}}